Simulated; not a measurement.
{"formula": "ZnSe", "space_group": "F-43m", "property": "the elastic constants, and the bulk, shear and Young's moduli", "method": {"name": "small strains, starting from the crystal as relaxed in revPBE", "program": "our DFT code", "run_in": "revPBE", "as_run": ["Our DFT code strained the relaxed crystal, in revPBE."], "in_general": "The cell is strained slightly along each independent direction, its atoms are relaxed, and the elastic constants are read from the stresses, in the ground state's own method and magnetic order. The moduli are Hill's means for a dense polycrystal at 0 K. They say how a perfect crystal gives at first, and nothing of when it yields or breaks. Our DFT code, VASP or ABINIT gives the forces and stresses, and our own scripts fit the constants to them. Outside our DFT code they also relax the atoms, and they correct VASP's stress for its cutoff."}, "notes": ["Our DFT code strained the relaxed crystal, in revPBE."], "structure": {"cell": {"a": 5.787}, "sites": [["Zn", "4a", 0, 0, 0], ["Se", "4c", 0.25, 0.25, 0.25]], "relaxed_in": "revPBE", "starting_structure": "a measured one from the Crystallography Open Database"}, "values": {"bulk_modulus_in_GPa": 52, "shear_modulus_in_GPa": 26, "Young's_modulus_in_GPa": 68}, "notes_on_the_results": {"notes": ["Elastic constants in GPa (atoms relaxed under strains of about 1%): C₁₁ = 74.5, C₁₂ = 40.5, C₄₄ = 35.5.", "A polycrystal, by Hill's mean: bulk modulus 51.8 GPa, shear modulus 26.4 GPa, Young's modulus 67.8 GPa, Poisson's ratio 0.28."]}, "run_times": {"this_calculation": ["Our DFT code, revPBE relaxation in a fixed cell for the elastic constants, 2 runs (2 atoms, 7×7×7 k-mesh, 3 steps): 4 s each on 4 vCPUs (Intel Xeon)."]}}